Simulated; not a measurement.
{"formula": "BaAg2Te2", "space_group": "Pnma", "property": "band gap under pressure", "method": {"name": "r²SCAN+rVV10, from cells of slightly less and more volume with the shape and atoms relaxed, at 0 K", "program": "our DFT code", "known_error": "In our tests of r²SCAN on nine mostly stiff crystals without moments, the gap's dE/d ln V was on average 1.0 eV from the measured one and its dE/dP 7 meV per GPa, though a soft crystal's error per GPa can be many times that."}, "notes": ["The slopes leave out spin–orbit coupling, which can change them.", "The remaining notes are on the crystal's structure and ground state.", "r²SCAN+rVV10 puts Cu's and Ag's filled d levels too high, so such a compound's gap is typically 0.6 to 1.1 eV too narrow, and can close.", "With spin–orbit coupling a gap in r²SCAN+rVV10 is usually too narrow, so it needn't be nearer the real one than the gap without."], "caution": "Some of these results are doubtful; see the notes after them.", "structure": {"cell": {"a": 10.908, "b": 4.602, "c": 11.824}, "sites": [["Ag", "4c", 0.0566, 0.25, 0.0816], ["Ag", "4c", 0.0574, 0.25, 0.5475], ["Ba", "4c", 0.2543, 0.25, 0.8066], ["Te", "4c", 0.3149, 0.25, 0.5196], ["Te", "4c", 0.4794, 0.25, 0.1886]], "relaxed_in": "r²SCAN+rVV10", "starting_structure": "a calculated one from the Materials Project"}, "values": {"gap_slope_with_pressure_meV_per_GPa": 14.3, "gap_slope_with_log_volume_eV": -0.66, "least_direct_gap_slope_with_log_volume_eV": -0.66, "hydrostatic_bulk_modulus_GPa": 46.0}, "ground_state": {"method": "r²SCAN+rVV10", "program": "our DFT code", "energy_above_hull_meV_per_atom": 0, "band_gap_eV": 1.1, "band_gap_with_spin_orbit_eV": 0.98, "magnetic_order": "none"}, "notes_on_the_results": {"notes": ["With 2% less and more volume (steps of 0.02 in ln V), and the shape and atoms relaxed, the pressure changes by +0.97 and −0.88 GPa, which is a bulk modulus of 46.0 GPa. Each 1% of volume changes a by 0.42%, b by 0.28% and c by 0.30%.", "The r²SCAN+rVV10 gap changes by +12 meV when squeezed and by −14 meV when stretched, so dE/d ln V is −0.66 eV and dE/dP is 14.3 meV per GPa.", "The gap stays direct, so the least direct gap has nearly the same slope.", "Its elastic constants didn't settle whether the structure is mechanically stable, and these results are for it with its symmetry kept.", "A slope of under 1 eV in the volume is within the method's error, so even its sign is unsure.", "The remaining notes are on the crystal's structure and ground state.", "An estimate puts this formula's other structure higher. It rests on a stored DFT result in VASP's r²SCAN+rVV10, shifted by a fit to the scale of our DFT code's r²SCAN+rVV10. Only the shift depends on a structure that a learned potential relaxed.", "The ground state's band edges weren't searched for again with spin–orbit coupling, so its gap with that may be too wide."]}, "run_times": {"this_property": ["Our DFT code, r²SCAN+rVV10 relaxation in a fixed cell, 8 runs (20 atoms, 72 k-points): from 28 s (2 steps) to 55 s (5 steps) on 16 vCPUs, summing to 5.4 min.", "Our DFT code, r²SCAN+rVV10 single point with band energies, 3 runs (20 atoms, bands at 14 k-points): from 10 s (20 k-points) to 14 s (16 k-points) on 16 vCPUs (AMD EPYC), summing to 38 s.", "Together these used 97 vCPU-minutes."]}}